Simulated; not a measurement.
{"formula": "Ca5GaSi2", "space_group": "I4/mcm", "property": "magnetic moments under pressure", "method": {"name": "r²SCAN, from cells of slightly less and more volume with the shape and atoms relaxed, at 0 K", "program": "dft", "known_error": "In our tests of r²SCAN on three strongly magnetic metals, the net moment's fall with pressure was within 12% of the measured one in two of them, but three times too small in YFe₂, and in 29 crystals whose d ln m/d ln V was 1 or more, another meta-GGA found no magnetic order in half, and typically differed by a factor of two in the rest."}, "caution": "The crystal's structure or ground state is in some doubt; see the notes after the results.", "values": {"log_moment_slope_with_log_volume": 0.47, "hydrostatic_bulk_modulus_GPa": 38.3}, "structure": {"cell": {"a": 7.705, "c": 14.987}, "sites": [["Ca", "4c", 0, 0, 0], ["Ca", "16l", 0.1782, 0.6782, 0.1392], ["Ga", "4a", 0, 0, 0.25], ["Si", "8h", 0.3893, 0.8893, 0]], "relaxed_in": "r²SCAN", "starting_structure": "a calculated one from the Alexandria database"}, "ground_state": {"method": "r²SCAN", "program": "dft", "energy_above_hull_meV_per_atom": 21, "magnetic_order": "antiferromagnetic"}, "notes_on_the_results": {"notes": ["With 2% less and more volume (steps of 0.02 in ln V), and the shape and atoms relaxed, in the same magnetic order, the pressure changes by +0.80 and −0.73 GPa, which is a bulk modulus of 38.3 GPa. Each 1% of volume changes a by 0.27% and c by 0.46%.", "The integral of the spin density's size, which is 0.14 μB per atom, changes by −0.95% when squeezed and by +0.93% when stretched, so d ln m/d ln V is 0.47.", "The remaining notes are on the crystal's structure and ground state.", "DFT often gives a metal weak moments that the real one lacks, so this one's may not be real."]}, "run_times": {"this_property": ["r²SCAN relaxation in a fixed cell, 5 runs (32 atoms, 100 k-points, spin-polarised): from 37 s (1 step) to 2.1 min (4 steps) on 16 vCPUs, summing to 5.6 min."]}}